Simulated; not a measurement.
{"formula": "KSb2", "space_group": "C2/m", "property": "Seebeck coefficient against doping and temperature", "of": {"carriers": "electrons"}, "method": {"name": "Boltzmann equation at a constant relaxation time, on r²SCAN's bands with spin–orbit coupling and without rVV10", "program": "The DFT code and BoltzTraP2 26.3.1", "known_error": "In our tests on 18 doped crystals with gaps under 1 eV in r²SCAN, it missed 76 measured coefficients by 24 μV/K in the median, and nine in ten by under 100."}, "notes": ["BoltzTraP2 interpolated the bands from 530 k-points that symmetry leaves distinct, and misses further points near the edges by about 2 meV.", "The undoped values hang on the gap, and the coefficient above all on the assumption that electrons and holes have the same relaxation time. At 300 K they hold only for a perfect crystal, since a real one's defects can outnumber so few carriers.", "Each mass is that of one parabolic band with as many electrons and the same conductivity or Seebeck coefficient. Those are of the electrons alone, and count the undoped crystal's own among them.", "While one sign of carrier conducts, the coefficient depends on how the relaxation time changes with energy, and not on its length. The second set of values has scattering in proportion to the density of states, which in doped crystals missed measurements by more, nearly always falling short, and sometimes had the wrong sign.", "Doping only moves the Fermi level in the static crystal's bands, which is crude at 10²¹ per cm³. Phonon drag and polarons are left out, and whether the crystal can be so doped or so heated isn't calculated."], "caution": "Some of these results are doubtful; see the notes after them.", "values": {"net_doping_per_cm3": [1e+18, 1e+19, 1e+20, 1e+21], "seebeck_coefficient_microvolt_per_K": {"300 K": [-340, -159, -68, -29], "600 K": [-323, -264, -136, -61], "900 K": [-154, -250, -196, -89]}, "seebeck_coefficient_with_scattering_by_density_of_states_microvolt_per_K": {"300 K": [-284, -110, 11, 36], "600 K": [-337, -181, -25, 30], "900 K": [-246, -213, -72, 24]}, "seebeck_coefficient_by_axis_microvolt_per_K": {"best conducting": {"300 K": [-342, -162, -71, -22], "600 K": [-356, -271, -142, -51], "900 K": [-211, -278, -199, -78]}, "second": {"300 K": [-332, -150, -48, -93], "600 K": [-246, -235, -97, -126], "900 K": [-16, -163, -166, -147]}, "third": {"300 K": [-344, -163, -69, -73], "600 K": [-138, -264, -140, -109], "900 K": [72, -128, -219, -140]}}, "conductivity_over_relaxation_time_1e18_per_ohm_m_s": {"300 K": [0.15, 1.4, 11, 59], "600 K": [0.2, 1.3, 10, 52], "900 K": [0.97, 1.4, 8.3, 45]}, "conductivity_over_relaxation_time_by_axis_1e18_per_ohm_m_s": {"best conducting": {"300 K": [0.34, 3.3, 27, 160], "600 K": [0.46, 3.0, 25, 130], "900 K": [2.2, 3.4, 20, 110]}, "second": {"300 K": [0.087, 0.81, 4.9, 12], "600 K": [0.11, 0.63, 4.0, 14], "900 K": [0.51, 0.66, 3.1, 15]}, "third": {"300 K": [0.022, 0.22, 1.8, 7.6], "600 K": [0.038, 0.2, 1.6, 8.8], "900 K": [0.24, 0.28, 1.4, 8.9]}}, "undoped_seebeck_coefficient_microvolt_per_K": {"300 K": -375, "600 K": -193, "900 K": -134}, "undoped_seebeck_coefficient_with_scattering_by_density_of_states_microvolt_per_K": {"300 K": -748, "600 K": -374, "900 K": -249}, "undoped_seebeck_coefficient_by_axis_microvolt_per_K": {"best conducting": {"300 K": -477, "600 K": -266, "900 K": -196}, "second": {"300 K": -217, "600 K": -61, "900 K": 8}, "third": {"300 K": 123, "600 K": 127, "900 K": 98}}, "undoped_conductivity_over_relaxation_time_1e18_per_ohm_m_s": {"300 K": 0.00066, "600 K": 0.13, "900 K": 0.94}, "undoped_conductivity_over_relaxation_time_by_axis_1e18_per_ohm_m_s": {"best conducting": {"300 K": 0.0014, "600 K": 0.29, "900 K": 2.1}, "second": {"300 K": 0.00042, "600 K": 0.079, "900 K": 0.51}, "third": {"300 K": 0.00015, "600 K": 0.033, "900 K": 0.24}}, "undoped_carriers_of_each_sign_per_cm3": {"300 K": 3300000000000000.0, "600 K": 7.8e+17, "900 K": 7e+18}, "fermi_level_above_the_conduction_band_bottom_eV": {"300 K": [-0.04, 0.04, 0.2, 0.44], "600 K": [-0.12, -0.01, 0.17, 0.41], "900 K": [-0.12, -0.07, 0.11, 0.38]}, "conductivity_mass_in_electron_masses": {"300 K": [0.19, 0.19, 0.25, 0.48], "600 K": [0.22, 0.22, 0.28, 0.54], "900 K": [0.29, 0.29, 0.34, 0.62]}, "seebeck_mass_in_electron_masses": {"300 K": [0.3, 0.31, 0.5, 0.98], "600 K": [0.37, 0.39, 0.58, 1.0], "900 K": [0.54, 0.55, 0.68, 1.1]}, "highest_power_factor_over_relaxation_time_1e10_W_per_m_K2_s": {"300 K": 8.5, "600 K": 25, "900 K": 42}, "doping_at_that_power_factor_per_cm3": {"300 K": 3e+20, "600 K": 4e+20, "900 K": 4e+20}, "seebeck_coefficient_at_that_power_factor_microvolt_per_K": {"300 K": -56, "600 K": -95, "900 K": -127}, "with_a_coefficient_of_at_least_100_microvolt_per_K": {"highest_power_factor_over_relaxation_time_1e10_W_per_m_K2_s": {"300 K": 3.8, "600 K": 25}, "doping_at_that_power_factor_per_cm3": {"300 K": 2e+19, "600 K": 3e+20}, "seebeck_coefficient_at_that_power_factor_microvolt_per_K": {"300 K": -123, "600 K": -100}}, "gap_of_these_bands_eV": 0.45}, "structure": {"cell": {"a": 14.058, "b": 4.257, "c": 7.056, "beta": 95}, "sites": [["K", "4i", 0.1325, 0, 0.1277], ["Sb", "4i", 0.1864, 0, 0.6307], ["Sb", "4i", 0.4471, 0, 0.3163]], "relaxed_in": "r²SCAN+rVV10", "starting_structure": "a calculated one from the Materials Project"}, "ground_state": {"method": "r²SCAN+rVV10", "program": "dft", "energy_above_hull_meV_per_atom": 0, "magnetic_order": "none"}, "notes_on_the_results": {"notes": ["The undoped crystal's own electrons and holes change the coefficient by 10 μV/K or more up to 10¹⁸ per cm³ at 600 K and up to 10¹⁹ at 900 K, and the second set's often at heavier doping and lower temperature too. Those values hang on the gap, and on giving electrons and holes the same relaxation time. r²SCAN usually makes a gap too narrow. HSE06 gives these bands a gap of 0.64 eV.", "The bands have a gap of 0.45 eV, against a gap of 0.50 eV without spin–orbit coupling.", "Within 0.3 eV of their bottom, the conduction bands have minima at the zone-boundary point k = (1, 0, 0) (one valley) and at a point near k = (0.19, 0, −0.22) (2 valleys, 0.21 eV higher). Here k is in the reciprocal axes of the conventional cell. Valleys with a barrier of under 15 meV between them count as one.", "The values without an axis are for grains of all orientations side by side. In so low a symmetry the axes are the conductivity's principal ones, which are found anew at each doping and temperature. It can conduct under 5% as well along the third as it does at best, so the coefficient there is of little use, and a few carriers of the other sign can set it.", "The highest power factor is sought among the dopings of 10¹⁷ to 10²¹ per cm³ that give the coefficient the carriers' own sign, and leave the Fermi level within 0.5 eV of the gap. At 300 and 600 K its coefficient is under 100 μV/K in size, so the carriers' own conduction of heat would leave a poor thermoelectric.", "The remaining notes are on the crystal's structure and ground state.", "Only estimates put some other structures of this formula higher, so one may still be lower. They rest partly on a stored DFT result in the DFT code's r²SCAN, shifted by a fit to the scale of the DFT code's r²SCAN+rVV10, and partly on a structure that a learned potential relaxed, and DFT didn't.", "In r²SCAN+rVV10, a gap as narrow as this crystal's is often half the real one, or less."]}, "run_times": {"this_property": ["r²SCAN single point, 2 runs (6 atoms): 7 s (48 k-points) and 11 s (200 k-points) on 4 vCPUs (AMD EPYC).", "r²SCAN single point with band energies (6 atoms, 120 k-points, bands at 169 k-points): 9 s on 16 vCPUs (AMD EPYC).", "r²SCAN single point with band energies (6 atoms, 120 k-points, bands at 55 k-points): 12 s on 4 vCPUs (AMD EPYC).", "r²SCAN+SOC single point with band energies, 4 runs (6 atoms, 80 k-points): from 14 s (bands at 58 k-points) to 29 s (bands at 270 k-points) on 16 vCPUs (AMD EPYC), summing to 84 s.", "BoltzTraP2, band interpolation and Boltzmann transport (6 atoms, 5 bands, 530 irreducible k-points): 32 s on 4 vCPUs (AMD EPYC).", "BoltzTraP2, band interpolation and search for valleys (6 atoms, 5 bands, 530 irreducible k-points): 26 s on 4 vCPUs (AMD EPYC).", "Together these used 31 vCPU-minutes."]}}